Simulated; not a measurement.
{"formula": "C26H10F2N4Se2", "space_group": "P-1", "property": "band gap", "method": {"name": "HSE06, without phonons or spin–orbit coupling, but for the values that name the coupling", "program": "dft", "known_error": ""}, "notes": ["Coordinates of k are in the reciprocal axes of the conventional cell."], "structure": {"cell": {"a": 6.942, "b": 7.843, "c": 9.097, "alpha": 80.69, "beta": 89.21, "gamma": 87.6}, "sites": [["C", "2i", 0.0055, 0.4489, 0.3576], ["C", "2i", 0.0477, 0.6619, 0.5203], ["C", "2i", 0.0574, 0.6196, 0.3726], ["C", "2i", 0.1159, 0.737, 0.25], ["C", "2i", 0.1312, 0.6901, 0.1062], ["C", "2i", 0.1661, 0.9092, 0.2549], ["C", "2i", 0.2982, 0.0326, 0.7414], ["C", "2i", 0.3061, 0.0993, 0.8749], ["C", "2i", 0.3496, 0.1312, 0.608], ["C", "2i", 0.364, 0.2659, 0.8778], ["C", "2i", 0.4127, 0.2991, 0.6076], ["C", "2i", 0.4173, 0.3654, 0.744], ["C", "2i", 0.4736, 0.4207, 0.4846], ["H", "2i", 0.0065, 0.4076, 0.2494], ["H", "2i", 0.2486, 0.9033, 0.7442], ["H", "2i", 0.2651, 0.0203, 0.9783], ["H", "2i", 0.3405, 0.0816, 0.5037], ["H", "2i", 0.3647, 0.3166, 0.9817], ["N", "2i", 0.1479, 0.6564, 0.9871], ["N", "2i", 0.2089, 0.0516, 0.248], ["Se", "2i", 0.5, 0.4053, 0.281], ["F", "2i", 0.0966, 0.8207, 0.5357]], "relaxed_in": "r²SCAN+rVV10", "starting_structure": "a measured one from the Crystallography Open Database"}, "values": {"band_gap_eV": 0.81, "gap_type": "indirect", "valence_top_at": "zone-boundary point k = (0.5, 0, 0)", "conduction_bottom_at": "zone-boundary point k = (0, 0.5, 0.5)", "least_direct_gap_eV": 0.86, "least_direct_gap_at": "Γ", "band_gap_with_spin_orbit_eV": 0.81}, "ground_state": {"method": "r²SCAN+rVV10", "program": "dft", "energy_above_hull_meV_per_atom": 394, "band_gap_eV": 0.41, "magnetic_order": "none"}, "notes_on_the_results": {"notes": ["Spin–orbit coupling doesn't change the gap in r²SCAN on this structure, and so is taken not to change HSE06's.", "The remaining notes are on the crystal's structure and ground state.", "Its volume ends 7% smaller than in the measured structure from which it began. The calculation leaves out thermal and zero-point expansion."]}, "run_times": {"this_property": ["HSE06 single point with band energies (44 atoms, 36 k-points, bands at 6 k-points): 38 s on 32 vCPUs (Intel Xeon).", "r²SCAN single point, 2 runs (44 atoms): 11 s (24 k-points) and 28 s (90 k-points) on 16 vCPUs (Intel Xeon).", "r²SCAN single point with band energies, 3 runs (44 atoms, 48 k-points): from 11 s (bands at 37 k-points) to 28 s (bands at 156 k-points) on 16 vCPUs, summing to 57 s.", "r²SCAN+SOC single point with band energies (44 atoms, 36 k-points, with a search for the band edges over many further k-points): 38 s on 16 vCPUs (Intel Xeon).", "Together these used 56 vCPU-minutes.", "Of these, the runs added for a study of the band edges with spin–orbit coupling (methods run: r²SCAN, r²SCAN+SOC) used 36 vCPU-minutes.", "A calculation may also rest on runs that weren't added for it."]}}